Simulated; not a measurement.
{"formula": "Er3CuSnS7", "space_group": "P6_3", "property": "band gap", "method": {"name": "HSE06, without phonons or spin–orbit coupling, but for the values that name the coupling", "program": "our DFT code", "known_error": "In our tests on 80 compounds of Cu or Ag, HSE06 missed the measured gap by 0.35 eV on average, and was usually too narrow."}, "notes": ["HSE06's band edges were sought on its k-mesh, at points where the ground state's bands lie at or near their edges, and where its own levels pointed to a narrower gap. So a place that symmetry doesn't fix is usually taken from those bands, and is only rough.", "Real 4f levels can lie within the gap, and absorb light below it.", "Coordinates of k are in the reciprocal axes of the conventional cell.", "The remaining notes are on the crystal's structure and ground state.", "Er is calculated as trivalent, with its 4f electrons held in the core, so their moment and levels are left out. Its PAW file is pslibrary's, regenerated with an added f projector that was set by agreement with VASP.", "The ground state's values with spin–orbit coupling are our DFT code's without it, plus the changes that VASP finds in r²SCAN, since our DFT code can't add it with our PAW files that hold 4f electrons in the core."], "structure": {"cell": {"a": 9.634, "c": 6.234}, "sites": [["Er", "6c", 0.1553, 0.3604, 0], ["Cu", "2a", 0, 0, 0.1217], ["Sn", "2b", "1/3", "2/3", 0.4358], ["S", "2b", "1/3", "2/3", 0.8182], ["S", "6c", 0.0817, 0.5592, 0.2521], ["S", "6c", 0.1191, 0.2628, 0.5859]], "relaxed_in": "r²SCAN", "starting_structure": "a calculated one from the Materials Project"}, "values": {"band_gap_eV": 2.48, "gap_type": "direct", "valence_top_at": "near k = (0, 0, 0.36)", "conduction_bottom_at": "near k = (0, 0, 0.36)", "least_direct_gap_eV": 2.48, "band_gap_with_spin_orbit_eV": 2.47, "least_direct_gap_with_spin_orbit_eV": 2.47}, "ground_state": {"method": "r²SCAN", "program": "our DFT code", "energy_above_hull_meV_per_atom": 31, "band_gap_eV": 1.79, "band_gap_with_spin_orbit_eV": 1.77, "magnetic_order_without_4f_moments": "none"}, "notes_on_the_results": {"notes": ["The gap with spin–orbit coupling is HSE06's, less the 0.01 eV that the coupling takes from the gap in VASP's r²SCAN on this structure. That is only an estimate. The least direct gap with it is estimated in the same way. The coupling can't be added in our DFT code, since our PAW files with 4f electrons in the core are only scalar-relativistic."]}, "run_times": {"this_property": ["Our DFT code, HSE06 single point with band energies (24 atoms, 36 k-points, bands at 4 k-points): 6.8 min on 16 vCPUs (AMD EPYC)."]}}